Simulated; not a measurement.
{"formula": "La6P3TeSe2", "space_group": "C2/m", "property": "relaxed structure and formation energy", "method": {"name": "r²SCAN+rVV10", "program": "dft"}, "notes": ["A learned potential took the relaxation's first steps, and DFT finished it. No distortion of lower symmetry was looked for, except any that an order of spins or orbitals brings, so the crystal may be unstable against one.", "The values with spin–orbit coupling rest on a further run, with no atom moved. All the others leave it out.", "The hull is built from a list of measured and predicted phases of these elements, in the same method. Most of those were relaxed by a learned potential and then loosely by DFT, which in a few left the potential's cell as it was.", "The states at the Fermi level are averaged over about 0.1 eV.", "A label such as La1 counts that element's sites, in the structure's order.", "Our list of phases has no other structure of this formula, so none was compared."], "structure": {"cell": {"a": 18.98, "b": 4.301, "c": 8.736, "beta": 104.36}, "sites": [["La", "4i", 0.163, 0, 0.092], ["La", "4i", 0.1743, 0, 0.5761], ["La", "4i", 0.4968, 0, 0.7702], ["P", "2a", 0, 0, 0], ["P", "4i", 0.3342, 0, 0.6681], ["Te", "2c", 0, 0, 0.5], ["Se", "4i", 0.3324, 0, 0.1659]], "relaxed_in": "r²SCAN+rVV10", "before_relaxation": {"source": "a calculated one from the Alexandria database", "space_group": "C2/m", "cell": {"a": 19.037, "b": 4.31, "c": 8.749, "beta": 104.56}, "sites": [["La", "4i", 0.1629, 0, 0.0921], ["La", "4i", 0.1744, 0, 0.5755], ["La", "4i", 0.4964, 0, 0.7704], ["P", "2a", 0, 0, 0], ["P", "4i", 0.3341, 0, 0.6684], ["Te", "2c", 0, 0, 0.5], ["Se", "4i", 0.3325, 0, 0.1663]]}}, "values": {"formation_energy_eV_per_atom": -2.045, "energy_above_hull_meV_per_atom": 11, "cohesive_energy_eV_per_atom": 5.71, "band_gap_eV": 0.0, "states_at_fermi_level_per_eV_per_atom": 0.4, "unenhanced_sommerfeld_coefficient_mJ_per_K2_per_mol_of_atoms": 0.95, "density_g_per_cm3": 5.83, "volume_Å3_per_atom": 28.78, "magnetic_order": "none", "formation_energy_with_spin_orbit_eV_per_atom": -2.045, "band_gap_with_spin_orbit_eV": 0.0, "states_at_fermi_level_with_spin_orbit_per_eV_per_atom": 0.4, "dimensions_of_bonding": 3, "is_polar": false, "nearest_neighbours_Å": {"La–P": 2.93, "La–Se": 3.12, "La–Te": 3.21}, "neighbours": {"La1": "3 P (2 at 2.99 and 1 at 3.00 Å) and 3 Se (1 at 3.12 and 2 at 3.13 Å) [LaP₃Se₃ octahedron]", "La2": "3 P (1 at 2.94 and 2 at 3.01 Å), 2 Se at 3.14 Å and 1 Te at 3.21 Å [LaP₃Se₂Te octahedron, angles 86 to 94°]", "La3": "3 P (2 at 2.93 and 1 at 2.99 Å), 1 Se at 3.15 Å, 2 Te at 3.21 Å and 1 La at 3.99 Å [LaP₃SeTe₂ octahedron, angles 84 to 94°]", "P1": "6 La (4 at 2.93 and 2 at 3.00 Å)", "P2": "6 La (1 at 2.94, 3 at 2.99 and 2 at 3.01 Å)", "Te": "6 La at 3.21 Å", "Se": "6 La at 3.12 to 3.15 Å"}, "lowest_mixture_of_other_formulas": [{"formula": "La2PSe", "space_group": "R-3m", "share_of_atoms": 0.667, "formation_energy_eV_per_atom": -2.127, "structure_is_from": "Alexandria"}, {"formula": "La2PTe", "space_group": "R-3m", "share_of_atoms": 0.333, "formation_energy_eV_per_atom": -1.913, "structure_is_from": "Alexandria"}], "energy_above_that_mixture_meV_per_atom": 11}, "notes_on_the_results": {"notes": ["Through its 3 P and 3 Se, La1 shares edges with 12 La, and corners with 6 La (La–P/Se–La 178 to 180°). Through its 3 P, 1 Te and 2 Se, La2 shares edges with 12 La, and corners with 6 La (La–P/Se/Te–La 178 to 180°). Through its 3 P, 2 Te and 1 Se, La3 shares edges with 12 La, and corners with 6 La (La–P/Se/Te–La 178 to 180°).", "The formation energy is relative to double hcp La, black P (measured enthalpies usually start from red P or else from white P, which lies higher), trigonal Te and trigonal Se.", "No lower state came from starting with parallel spins."], "on_the_method": {"known_error": "On compounds with a large volume per atom in our tests, it missed measured formation enthalpies by 0.06 eV per atom and volumes by 1.7% on average. Its competing phases and elements may have used any of our builds. Put on one zero, their energies agreed within 0.13 meV per atom in nine of ten, but about one magnetic run in fifty ended in another state."}}, "run_times": {"relaxation_and_ground_state": ["The learned potential PET-MAD, first guess at the structure, which DFT may not use (12 atoms): 16 s on 4 vCPUs (AMD EPYC).", "r²SCAN+rVV10 single point (12 atoms, 36 k-points, spin-polarised): 27 s on 4 vCPUs (AMD EPYC).", "r²SCAN+rVV10 single point, 4 runs (12 atoms): from 7 s (96 k-points, spin-polarised, light settings) to 22 s (288 k-points) on 16 vCPUs (AMD EPYC), summing to 47 s.", "r²SCAN+rVV10 relaxation (12 atoms, 135 k-points, 4 steps): 18 s on 16 vCPUs (AMD EPYC).", "r²SCAN+rVV10 single point with band energies (12 atoms, 135 k-points, bands at 196 k-points): 25 s on 16 vCPUs (AMD EPYC).", "r²SCAN+rVV10 single point with density of states (12 atoms, 80 k-points, 640-point k-mesh for the density of states): 21 s on 16 vCPUs (AMD EPYC).", "r²SCAN+rVV10+SOC single point with density of states (12 atoms, 80 k-points, 640-point k-mesh for the density of states): 89 s on 16 vCPUs (AMD EPYC).", "Together these used 56 vCPU-minutes."]}}